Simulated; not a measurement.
{"formula": "ScSb3Te6", "space_group": "R-3m", "property": "dielectric response", "method": {"name": "r²SCAN perturbation theory for the field, and r²SCAN+rVV10 finite displacements for the vibrations, at 0 K", "program": "dft", "known_error": "In our tests against measurements, in r²SCAN, electronic permittivities over 5, in transition metals' compounds, were typically 16% too high (12 crystals), and static ones over 40 were from 6 to 130% too high, the largest worst (8, mostly measured at room temperature)."}, "notes": ["In our tests on crystals that have gaps under 1.5 eV and no Pb or Bi, the electronic permittivity was up to 40% off.", "The indices and the reflectance, at normal incidence, hold well below the gap and above the vibrations, and the polarisability is by Clausius and Mossotti's relation. A single permittivity is a mean over directions, and the single index and the reflectance follow from the mean electronic permittivity. The principal indices are listed lowest first, and the birefringence is their spread.", "Tensors have x along a and y in the plane of a and b, and a Born tensor is that of the atom at its site's listed position, with a row for each direction of the field. An element's sites are numbered in the structure's order.", "The listed frequencies are harmonic, at Γ and transverse, with each degenerate set given once. Stability away from Γ wasn't calculated.", "The values leave out spin–orbit coupling.", "The remaining notes are on the crystal's structure and ground state.", "Without spin–orbit coupling, a narrow gap in r²SCAN+rVV10 of a compound of Sb, Te, Hg or Tl can be too wide as well as too narrow."], "caution": "Some of these results are doubtful; see the notes after them.", "values": {"static_permittivity": 55.0, "electronic_permittivity": 21.3, "ionic_permittivity": 33.7, "refractive_index": 4.61, "principal_refractive_indices": [3.683, 5.012, 5.012], "birefringence": 1.329, "reflectance_below_the_gap": 0.414, "electronic_polarisability_Å3_per_formula_unit": 67.3, "static_permittivity_tensor": [[74.2, 0, 0], [0, 74.2, 0], [0, 0, 16.6]], "electronic_permittivity_tensor": [[25.1, 0, 0], [0, 25.1, 0], [0, 0, 13.6]], "born_charges_e": [{"site": "Sc", "mean": 2.49, "tensor": [[3.4, 0, 0], [0, 3.4, 0], [0, 0, 0.68]]}, {"site": "Sb", "mean": 5.7, "tensor": [[7.51, -0.46, -0.37], [-0.46, 6.98, 0.21], [0.12, -0.07, 2.61]]}, {"site": "Te1", "mean": -4.67, "tensor": [[-5.31, 0, 0], [0, -5.31, 0], [0, 0, -3.39]]}, {"site": "Te2", "mean": -3.31, "tensor": [[-4.75, 0, 0], [0, -4.75, 0], [0, 0, -0.43]]}, {"site": "Te3", "mean": -3.71, "tensor": [[-4.38, 0, 0], [0, -3.9, -0.28], [0, -0.03, -2.84]]}, {"site": "Te4", "mean": -2.8, "tensor": [[-3.51, -0.57, -0.15], [-0.57, -4.17, 0.08], [-0.48, 0.28, -0.71]]}], "infrared_active_frequencies_cm-1": [37, 54, 59, 70, 73, 79, 88, 94, 101, 104, 105, 109, 112, 124, 126, 136, 151, 183, 202], "permittivity_that_each_adds": [5.47, 2.27, 0.07, 3.38, 0.0, 10.2, 3.88, 0.78, 0.18, 0.38, 0.36, 0.36, 2.93, 0.04, 0.01, 2.35, 0.2, 0.73, 0.13], "other_optical_frequencies_cm-1": [43, 48, 59, 63, 65, 67, 76, 86, 87, 95, 105, 108, 112, 123, 138, 142, 167, 203, 215], "highest_polar_longitudinal_frequency_cm-1": 205}, "structure": {"cell": {"a": 8.486, "c": 31.159}, "sites": [["Sc", "6c", 0, 0, 0.3897], ["Sb", "18h", 0.166, 0.834, 0.9348], ["Te", "3a", 0, 0, 0], ["Te", "6c", 0, 0, 0.2133], ["Te", "9e", 0.5, 0, 0], ["Te", "18h", 0.1575, 0.8425, 0.5524]], "relaxed_in": "r²SCAN+rVV10", "starting_structure": "an ordered model of a disordered alloy, made by putting other elements into a structure from the Materials Project or the Crystallography Open Database and relaxing it with the learned potential PET-OMat"}, "ground_state": {"method": "r²SCAN+rVV10", "program": "dft", "energy_above_hull_meV_per_atom": 8, "magnetic_order": "none"}, "notes_on_the_results": {"notes": ["The least direct gap is only 0.80 eV in r²SCAN, whose gaps are usually too narrow, so the electronic permittivity and the figures that follow from it may be too large. In our tests r²SCAN's ε∞ was 7% above measurement in GaAs, but 29% in Cu₂O, whose band edge has d states.", "Of the 33.7 that the ions add to the mean permittivity, 10.2 comes from the vibration at 79 cm⁻¹ (kinetic energy 73% Te and 26% Sb), 5.47 from that at 37 cm⁻¹ (81% Sb and 19% Te) and 3.88 from that at 88 cm⁻¹ (81% Te and 19% Sb). The polar vibrations' mean frequency, weighted by what each adds and taken over inverse squares, is 64 cm⁻¹.", "The lowest optical vibration's kinetic energy is 81% Sb and 19% Te, and the highest one's 68% Sc, 17% Sb and 15% Te.", "The structure's symmetry forbids piezoelectricity."]}, "run_times": {"this_property": ["r²SCAN+rVV10 finite-difference Γ-point phonons with their ground state (20 atoms, 108 k-points): 7.7 min on 16 vCPUs (AMD EPYC).", "r²SCAN DFPT permittivity and Born charges with their ground state (20 atoms, 108 k-points, 256-point k-mesh for the density and further k-points of its own for the field's response): 7.1 min on 16 vCPUs (AMD EPYC).", "Together these used 4.0 vCPU-hours."]}}